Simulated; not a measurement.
{"formula": "NiS2", "space_group": "Pa-3", "property": "the elastic constants, and the bulk, shear and Young's moduli", "method": {"name": "small strains, starting from the crystal as relaxed in PBE", "program": "our DFT code", "run_in": "PBE", "as_run": ["Our DFT code strained the relaxed crystal, in PBE."], "in_general": "The cell is strained slightly along each independent direction, its atoms are relaxed, and the elastic constants are read from the stresses, in the ground state's own method and magnetic order. The moduli are Hill's means for a dense polycrystal at 0 K. They say how a perfect crystal gives at first, and nothing of when it yields or breaks. Our DFT code, VASP or ABINIT gives the forces and stresses, and our own scripts fit the constants to them. Outside our DFT code they also relax the atoms, and they correct VASP's stress for its cutoff.", "caveats": ["The ground state's runs didn't search the filling of the open d or f shell, so a state of lower energy, perhaps with a gap, may have been missed."]}, "notes": ["Our DFT code strained the relaxed crystal, in PBE."], "structure": {"cell": {"a": 5.638}, "sites": [["Ni", "4a", 0, 0, 0], ["S", "8c", 0.3929, 0.3929, 0.3929]], "relaxed_in": "PBE", "starting_structure": "a measured one from the Crystallography Open Database"}, "values": {"bulk_modulus_in_GPa": 95, "shear_modulus_in_GPa": 50, "Young's_modulus_in_GPa": 129}, "notes_on_the_results": {"notes": ["Elastic constants in GPa (atoms relaxed under strains of about 2%, averaged over magnetic domains): C₁₁ = 152, C₁₂ = 66.5, C₄₄ = 56.3.", "A polycrystal, by Hill's mean: bulk modulus 95.0 GPa, shear modulus 50.4 GPa, Young's modulus 129 GPa, Poisson's ratio 0.27."]}, "run_times": {"this_calculation": ["Our DFT code, PBE relaxation in a fixed cell for the elastic constants, 7 runs (12 atoms, 12×12×12 k-mesh, spin-polarised): from 2.5 min (3 steps) to 17 min (4 steps) on 16 vCPUs, summing to 50 min."]}}